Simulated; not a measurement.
{"formula": "La2MgPtO6", "space_group": "P2_1/c", "property": "lattice thermal conductivity", "of": {"temperature_K": 300}, "method": {"name": "the phonons' Boltzmann equation with three-phonon, four-phonon and isotope scattering, and wave-like tunnelling between branches, on forces from r²SCAN", "program": "The DFT code, phono3py 4.13 and FourPhonon 1.3, with our own scripts for the force constants", "known_error": "In our test of r²SCAN near 300 K on 44 crystals that are bonded in three dimensions, it lay typically 13% above single crystals' measured values and 50% above polycrystals', and one in ten was off by a factor of 2."}, "notes": ["The crystal is taken as perfectly ordered, and any mixing of its elements on one kind of site, as in a solid solution, would usually lower the conductivity, and greatly if their masses differ widely.", "The conductivity is a mean over directions, for the perfect lattice as it is at 0 K, whether or not that survives to this temperature.", "The force constants were fitted to the forces in 70 randomly displaced supercells, with Born charges found by perturbation theory with r²SCAN.", "The strongest bonds set the cubic forces' share, which says little of a loosely held atom.", "The carriers' medians are weighted by the heat that each mode carries, and that of the free path needn't be the product of the other two. These medians follow whichever modes still carry the heat, so more scattering can raise them.", "Branches are counted from the lowest at each wavevector.", "The phonons' mesh has 315 wavevectors, and a listed mode's share of the heat is that of all its equivalent wavevectors together. The modes nearest Γ also stand for the longer waves that the mesh misses, so their shares, and those of the lowest frequencies, depend on the mesh.", "Tunnelling between branches is in the conductivity, and is left out of the shares of the heat and of the medians.", "The grains' walls are taken to scatter every phonon. The values by axis within one grain have the bulk crystal's tunnelling.", "Wavevectors q are in the reciprocal axes of the conventional cell.", "The values leave out spin–orbit coupling.", "The remaining notes are on the crystal's structure and ground state.", "In our tests on compounds of Rh, Ir, Pd, Pt or Au with oxygen or a halogen, the gap in r²SCAN was typically 30 to 50% narrower than HSE06's, which may itself be too wide."], "structure": {"cell": {"a": 5.589, "b": 5.642, "c": 9.692, "beta": 125.23}, "sites": [["La", "4e", 0.2589, 0.0414, 0.7498], ["Mg", "2a", 0, 0, 0], ["Pt", "2d", 0.5, 0, 0.5], ["O", "4e", 0.1695, 0.0187, 0.2519], ["O", "4e", 0.2567, 0.7087, 0.0443], ["O", "4e", 0.3372, 0.2129, 0.0446]], "relaxed_in": "r²SCAN", "starting_structure": "a calculated one from the Open Quantum Materials Database"}, "values": {"conductivity_W_per_m_K": 5.0, "conductivity_by_axis_W_per_m_K": {"a": 5.5, "b": 4.3, "c": 5.5}, "principal_conductivities_W_per_m_K": [4.3, 5.3, 5.5], "isotopically_pure_conductivity_W_per_m_K": 5.1, "conductivity_in_100_nm_grains_W_per_m_K": 3.2, "conductivity_by_axis_within_one_100_nm_grain_W_per_m_K": {"a": 3.3, "b": 3.0, "c": 3.4}, "frequency_below_which_heat_is_carried_in_100_nm_grains_cm-1": {"50%": 64, "90%": 169}, "percent_of_heat_by_the_lowest_three_branches_in_100_nm_grains": 69, "lattice_thermal_diffusivity_mm2_per_s": 1.9, "isochoric_heat_capacity_MJ_per_m3_K": 2.64, "heat_carriers": {"median_free_path_nm": 58, "median_speed_km_per_s": 2.9, "median_lifetime_ps": 16, "percent_of_heat_capacity_that_carries_half_the_heat": 0.46}, "frequency_below_which_heat_is_carried_cm-1": {"50%": 50, "90%": 132}, "percent_of_heat_by_frequency_cm-1": {"0 to 50": 50, "50 to 100": 36, "100 to 150": 5, "150 to 200": 3, "200 to 250": 0, "250 to 300": 1, "over 300": 5}, "percent_of_heat_by_branch": {"1": 27, "2": 26, "3": 28, "4": 2, "5": 3, "6": 1, "7 to 60": 13}, "modes_that_carry_the_most_heat": [{"branch": 3, "at": "q = (1/9, 0, −1/45)", "equivalent_wavevectors": 2, "frequency_cm-1": 42, "speed_km_per_s": 5.4, "lifetime_ps": 51, "percent_of_heat": 5.5}, {"branch": 3, "at": "q = (1/9, 0, −2/9)", "equivalent_wavevectors": 2, "frequency_cm-1": 46, "speed_km_per_s": 5.4, "lifetime_ps": 41, "percent_of_heat": 4.7}, {"branch": 3, "at": "q = (1/9, 1/7, −2/9)", "equivalent_wavevectors": 4, "frequency_cm-1": 66, "speed_km_per_s": 5.0, "lifetime_ps": 16, "percent_of_heat": 2.9}, {"branch": 3, "at": "q = (0, 0, 1/5)", "equivalent_wavevectors": 2, "frequency_cm-1": 49, "speed_km_per_s": 5.6, "lifetime_ps": 21, "percent_of_heat": 2.6}, {"branch": 3, "at": "q = (1/9, 1/7, −1/45)", "equivalent_wavevectors": 4, "frequency_cm-1": 62, "speed_km_per_s": 5.0, "lifetime_ps": 15, "percent_of_heat": 2.6}, {"branch": 3, "at": "q = (0, 1/7, 1/5)", "equivalent_wavevectors": 4, "frequency_cm-1": 64, "speed_km_per_s": 4.7, "lifetime_ps": 16, "percent_of_heat": 2.5}, {"branch": 3, "at": "q = (0, 1/7, 0)", "equivalent_wavevectors": 2, "frequency_cm-1": 42, "speed_km_per_s": 4.6, "lifetime_ps": 25, "percent_of_heat": 2.4}, {"branch": 1, "at": "q = (1/9, 0, −1/45)", "equivalent_wavevectors": 2, "frequency_cm-1": 24, "speed_km_per_s": 3.1, "lifetime_ps": 65, "percent_of_heat": 2.3}], "heat_capacity_weighted_anharmonic_linewidth_percent_of_frequency": 2.2, "cubic_forces_at_classical_thermal_displacements_percent_of_harmonic": 15, "four_phonon_percent_of_heat_carrying_phonons_scattering": 5, "tunnelling_percent_of_conductivity": 7}, "ground_state": {"method": "r²SCAN", "program": "dft", "energy_above_hull_meV_per_atom": 0, "magnetic_order": "none"}, "notes_on_the_results": {"notes": ["The direction of the lowest principal value lies along b.", "The conductivity would be 5% higher without four-phonon scattering, and unchanged in the relaxation-time approximation.", "Our own correction for the longest sound waves, which phono3py's mesh samples poorly, gives 18% of the conductivity.", "Tunnelling isn't calculated again for the mean values without four-phonon scattering, with one isotope of each element and in grains, but is held at 0.35 W/(m K).", "By the fitted force constants, the lowest optical mode at Γ is 81 cm⁻¹, with 84% of its kinetic energy on La; and the lowest mode of the waves that double the cell, at q = (0, 0, 1/2), is 59 cm⁻¹, moving the atoms mostly along a, with 59% of its kinetic energy on La, 25% on Pt and 13% on O.", "A separate calculation of its harmonic spectrum, by frozen waves, found no imaginary mode at its own wavevectors."]}, "run_times": {"this_property": ["Drawing of randomly displaced supercells: 2 s on 4 vCPUs (AMD EPYC).", "r²SCAN single point, 74 runs: from 9 s (60 atoms, 6 k-points) to 39 s (60 atoms, 12 k-points) on 16 vCPUs, summing to 23 min.", "r²SCAN DFPT permittivity and Born charges with their ground state (20 atoms, 75 k-points, further k-points of its own for the field's response): 23 s on 16 vCPUs (AMD EPYC).", "phono3py and FourPhonon, phonon Boltzmann transport with three-phonon scattering and randomly sampled four-phonon processes, after a fit of force constants to given forces (20 atoms, 315 three-phonon q-points): 5.5 min on 16 vCPUs (Intel Xeon).", "Together these used 7.7 vCPU-hours."]}}